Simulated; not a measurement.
{"formula": "Li2VF5", "space_group": "C2/c", "property": "magnetic ground state among collinear orders", "method": {"name": "r²SCAN+U (U = 1 eV on V)", "program": "dft", "known_error": "On oxides and halides with a U in our tests, it told rightly whether a magnet has a net moment or is an antiferromagnet in 158 of 184, missed measured ordered moments by 0.3 μB on average, and gave an order to 10 of 11 that really have none. Its competing phases and elements may have used any of our builds. Put on one zero, their energies agreed within 0.13 meV per atom in nine of ten, but about one magnetic run in fifty ended in another state."}, "notes": ["The moments are spins alone, and a site's is that within a sphere whose radius is about 0.4 of its atom's shortest bond.", "In our tests on five chlorides and bromides, the gap in r²SCAN with a U was up to 1.5 eV too narrow. We have tested no fluoride, whose gap may be several eV too narrow."], "caution": "Some of these results are doubtful; see the notes after them.", "values": {"magnetic_order": "antiferromagnetic", "kind_of_order_is_decided_in_this_method": true, "net_moment_μB_per_formula_unit": 0.0, "site_moments_μB": {"V": [1.52, -1.52]}, "list_of_orders": [{"order": "the ground state's order (spins opposed in all of the V–V pairs at 3.57 Å, none at 5.02 Å and half at 5.58 Å)", "energy_meV_per_magnetic_atom": -0.8}, {"order": "spins opposed in all of the V–V pairs at 3.57 Å, all at 5.02 Å and half at 5.58 Å", "energy_meV_per_magnetic_atom": -0.8}, {"order": "spins opposed in half of the V–V pairs at 3.57 Å, none at 5.02 Å and 1/4 at 5.58 Å", "energy_meV_per_magnetic_atom": -0.4}, {"order": "spins opposed in half of the V–V pairs at 3.57 Å, none at 5.02 Å and 3/4 at 5.58 Å", "energy_meV_per_magnetic_atom": -0.4}, {"order": "parallel spins", "energy_meV_per_magnetic_atom": 0}]}, "structure": {"cell": {"a": 9.97, "b": 5.023, "c": 7.136, "beta": 111.03}, "sites": [["Li", "8f", 0.1367, 0.4895, 0.2325], ["V", "4a", 0, 0, 0], ["F", "4e", 0, 0.8113, 0.25], ["F", "8f", 0.0842, 0.3233, 0.4521], ["F", "8f", 0.1834, 0.1498, 0.1473]], "relaxed_in": "r²SCAN+U (U = 1 eV on V)", "starting_structure": "a calculated one from the Materials Project"}, "ground_state": {"method": "r²SCAN+U", "program": "dft", "energy_above_hull_meV_per_atom": 2}, "notes_on_the_results": {"notes": ["By their coarse meshes of k-points, the list's energies can be several meV off.", "The lowest orders that were compared lie within 1 meV per magnetic atom of each other, so in this method the crystal would order only below about 10 K, if at all, unless other pairs of spins couple more strongly.", "Learned potentials relaxed some other structures of this formula and put them higher, and DFT didn't calculate them, so one may still be lower.", "Spins are opposed in all of the V–V pairs at 3.57 Å and in none at 5.02 Å. The spins form alternating (001) layers, 3.3 Å apart.", "This is the lowest state found from 11 collinear starts. The list's distances and energies, per V, are from rougher runs with fewer k-points, on the structure relaxed from parallel spins. With the full k-points, and relaxed only where that promised a gain, this state lies 0.8 meV per V below parallel spins. Relaxing this order promised next to no gain, so its structure is the one to which the parallel start relaxed. The list leaves out further states, from −0.4 up.", "The electrons with a U may settle in several states, and this is the lowest that a search found in this cell."]}}